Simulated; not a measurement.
{"formula": "ZnTiAs2O6", "space_group": "Pm", "property": "refractive index and optical absorption", "method": {"name": "r²SCAN by independent particles, moved to HSE06's gap, without excitons, local fields, phonons or spin–orbit coupling", "program": "dft", "known_error": "In our tests on 54 crystals with direct gaps over 1.2 eV, it missed the refractive index measured below the gap by 3% on average, while Abbe numbers were about a quarter too high, and absorption near the edge was often only half the measured."}, "notes": ["The onsets share the error of HSE06's gap. In our tests on 35 oxides of early transition metals to which it gave over 4 eV, HSE06's gap was always wider than the measured one, mostly an edge of absorption, by 1.0 eV on average.", "Coordinates of k are in the reciprocal axes of the conventional cell.", "The remaining notes are on the crystal's structure and ground state.", "In a wide-gap oxide of Ti, V, Nb, Ta, Mo or W, the gap in r²SCAN is typically 0 to 15% below the measured edge of absorption, by our tests."], "caution": "The crystal's structure or ground state is in some doubt; see the notes after the results.", "structure": {"cell": {"a": 3.911, "b": 5.671, "c": 6.163, "beta": 94.81}, "sites": [["Zn", "1a", 0, 0, 0], ["Ti", "1b", 0.0213, 0.5, 0.4494], ["As", "1a", 0.3913, 0, 0.6072], ["As", "1b", 0.3694, 0.5, 0.086], ["O", "1a", 0.5075, 0, 0.8891], ["O", "1b", 0.5509, 0.5, 0.3792], ["O", "2c", 0.086, 0.2413, 0.6298], ["O", "2c", 0.078, 0.2843, 0.1714]], "relaxed_in": "r²SCAN", "starting_structure": "a calculated one from the Alexandria database"}, "values": {"refractive_index_at_long_wavelengths": 2.03, "electronic_permittivity": 4.13, "refractive_index_at_589_nm": 2.09, "refractive_index_at_589_nm_by_polarisation": {"at 39° from c": 1.97, "at 43° from a": 2.14, "along b": 2.17}, "birefringence_at_long_wavelengths": 0.168, "birefringence_at_589_nm": 0.2, "abbe_number": 23, "onset_of_direct_absorption_at_1_per_μm_eV": 4.21, "onset_above_band_gap_eV": 0.14, "onset_of_direct_absorption_at_10_per_μm_eV": 4.24, "direct_absorption_at_589_nm_per_μm": 0, "efficiency_of_an_ideal_solar_cell_0.5_μm_thick_by_direct_absorption_percent": 0.0}, "ground_state": {"method": "r²SCAN", "program": "dft", "energy_above_hull_meV_per_atom": 75, "magnetic_order": "none"}, "notes_on_the_results": {"notes": ["Every transition is moved up by 1.01 eV, which makes the least direct gap 4.21 eV, as in HSE06. The band gap in HSE06 is 4.07 eV, and without phonons nothing is absorbed between the two.", "The transition across r²SCAN's least direct gap, at a point near k = (0.39, 0.47, −0.01), is weak: its Kane energy 2|p|²/m is 0.29 eV, as a mean over polarisations. No transition at that point up to 3.0 eV higher has a mean Kane energy of 1 eV. But absorption is strong just above that gap, so the transition across the least direct gap doesn't describe the edge.", "Some polarisation reaches 1 per μm at 4.21 eV, and at 4.37 eV all of them do, a spread of 0.16 eV. The first polarisation lies along b and the last at 38° from a, 90° apart.", "Up to 11 eV, the mean ε₂, smoothed by 0.1 eV, has peaks of 3.8 at 5.2 eV and 5.2 at 7.9 eV.", "The remaining notes are on the crystal's structure and ground state.", "The crystal's relaxation moved far from the starting structure."]}, "run_times": {"this_property": ["HSE06 single point with band energies (10 atoms, 40 k-points, bands at 10 k-points): 17 s on 16 vCPUs (AMD EPYC).", "r²SCAN single point with independent-particle optics (10 atoms, 126 k-points, 81 bands, k·p interpolation between the k-points): 48 s on 4 vCPUs (AMD EPYC).", "r²SCAN single point with independent-particle optics (10 atoms, 126 k-points, 1 k-point for the optics, 22 empty bands): 27 s on 4 vCPUs (AMD EPYC).", "Together these used 9.5 vCPU-minutes."]}}